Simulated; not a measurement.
{"step": "TiCpCl2* → TiCpCl* + Cl*", "abbreviations": {"Cp": "cyclopentadienyl, C5H5"}, "face": "TiSi(210)", "about": "Part of a network of reactions for the thermal atomic layer deposition of TiSi on itself. The slab was cut from the crystal at rev-vdW-DF2's lattice (a = 6.520, b = 3.632, c = 4.994 Å), and is 8.2 Å thick, with its lowest 56% of atoms held and Si outermost. In rev-vdW-DF2 it had the lowest surface energy of 38 endings of 9 low-index faces that aren't polar, each in its smallest cell, at chemical potentials midway between those of the film's equilibria with its two neighbouring solids. In rev-vdW-DF2's tests of this slab with Cl, CO and an adatom, a finer k-mesh than the energies' moved an energy of adsorption by up to 0.005 eV (0.3%), a wider cell (where the site was the same) by 0.006 eV (0.4%), and more held layers by 0.03 eV (1.6%), where the percentages are of those energies' mean size.", "method": "Plane-wave PAW DFT in our DFT code. rev-vdW-DF2 made the structures and vibrations, from starts that learned potentials proposed, and r²SCAN+rVV10, optB88-vdW and RPBE are single points on those structures. optB88-vdW is close kin to rev-vdW-DF2, so their agreement shows little, and RPBE has no dispersion, so it binds large fragments too weakly. A star marks what is adsorbed. Each fragment is alone in its cell on a clean face, where a film that grows is crowded and rough. Energies are electronic, with no zero-point energy unless they say so. The slab is Ti32Si32, with its lowest 36 atoms held, in a cell of 0.97 nm² by 25 Å, with a dipole correction. Its k-mesh is 2×2 shifted for structures and 3×3 shifted for energies, which are extrapolated from a Gaussian smearing of 0.2 eV. Each energy had a search for lower electronic states. rev-vdW-DF2's also tested for a magnet, and the other methods have spin only where it found one. Wavenumbers are with the slab held still, so by the reduced mass the stretch of a bond to one of its atoms is too low, by up to about half where that atom is much the lighter. Reactants and products are each at their lowest found, and apart, from runs that aren't among those timed here. Atoms count as bonded within 1.22 times the sum of their covalent radii plus 0.1 Å, and hollows of different stacking aren't told apart.", "search": "The learned potential PET-MAD began 18 scans and 40 guesses with the bonds half made, and refined the lowest, which it also tried at 24 other places. Another learned potential climbed from 32 copies of the lowest tops. DFT tried 3 of the lowest paths, and a lower one may exist. Moves between sites and conformers are taken to be faster than the step. One calculator jumped between all these structures, which is the likely cause of any warning on its trajectory's energy.", "known_errors": ["Against 15 barriers of small molecules on Ru, Rh, Ir and NiAl, derived from measurements (three are those of functionals that match molecular beams, one of them RPBE), the mean absolute error was 0.41 eV (46% of the mean size) in rev-vdW-DF2, 0.50 (55%) in r²SCAN+rVV10, 0.35 (39%) in optB88-vdW and 0.16 (18%) in RPBE. On average rev-vdW-DF2 put the 7 from the gas 0.56 eV (77%) too low, the 5 splittings on the surface 0.29 eV (31%) too low and the 3 recombinations 0.28 eV (22%) too high. In rev-vdW-DF2, 29 differences between them of over 0.2 eV (0.87 on average) were 58% off, and 86% had the right sign. So rev-vdW-DF2 missed our pass mark (0.2 eV and 25%, with differences under 50% off and 85% right in sign). RPBE met it. Trends between faces are barely tested. No measured case had a halogen, a precursor or a large ligand, or was on Mo or a silicide.", "In all 26 whole reactions that were checked against tabulated enthalpies (of metal halides, carbonyls and RuO₄), all four methods put the way from the gaseous precursor to the film too far uphill, by a mean 1.6 to 1.9 eV a molecule (47% to 57% of the mean size). Their spread doesn't show this error, and how it's shared among the steps is unknown.", "A random 162 steps were searched again on PET-MAD alone, about three times as hard and from another seed. In rev-vdW-DF2 its top was over 0.1 eV lower (about 14% of a typical barrier) in 24, and that much higher in 11. Only 10 of the lower ones were converged saddles that lead to the products, and those were at most 0.5 eV lower.", "As a test of the program alone, VASP made r²SCAN+rVV10 single points on the same structures for 1099 steps of smaller fragments without spin. Its barriers differed from our DFT code's by a mean 0.004 eV (0.6% of their mean size), and by at most 0.03."], "outcome": "The top is a saddle that was converged on DFT's forces, with a negative curvature along its mode. DFT relaxations from its two sides gave the structures before and after it. Those could stop at 0.05 eV/Å, so either may be a shelf and no true minimum.", "top_above_the_reactants_eV": {"rev-vdW-DF2": 0.46, "r²SCAN+rVV10": 0.43, "optB88-vdW": 0.46, "RPBE": 0.37, "range": "0.09 eV, 21% of their mean size (0.03 eV without RPBE)"}, "reaction_energy_eV": {"rev-vdW-DF2": 0.29, "r²SCAN+rVV10": 0.32, "optB88-vdW": 0.28, "RPBE": 0.08, "range": "0.24 eV, 99% of their mean size (0.04 eV without RPBE)", "signs": "agree"}, "rates": {"about": "By transition-state theory, at kT/h over the highest in free energy of the top and the two sides, with no tunnelling, diffusion or count of equivalent paths. Where two fragments meet, a constant is per site, and is to be multiplied by both coverages. The adsorbate's atoms vibrate harmonically on a rigid slab, with imaginary modes and those under 50 cm⁻¹ raised to that, which understates the entropy of what is loosely bound.", "°C": [200, 300, 400], "forward": {"rev-vdW-DF2_zero_point_change_to_the_top_eV": -0.02, "rev-vdW-DF2_prefactor_over_the_top_at_300_°C_per_s": "6.1e+12", "log10_rate_constant_per_s": {"rev-vdW-DF2": [8.0, 8.9, 9.5], "r²SCAN+rVV10": [8.4, 9.2, 9.8], "optB88-vdW": [8.1, 8.9, 9.5], "RPBE": [9.1, 9.7, 10.2], "range": [1.1, 0.8, 0.7], "range_without_RPBE": [0.4, 0.3, 0.3]}}, "backward": {"rev-vdW-DF2_zero_point_change_to_the_top_eV": -0.01, "rev-vdW-DF2_prefactor_over_the_top_at_300_°C_per_s": "2.1e+12", "log10_rate_constant_per_s": {"rev-vdW-DF2": [10.6, 10.9, 11.1], "r²SCAN+rVV10": [11.3, 11.5, 11.6], "optB88-vdW": [10.5, 10.8, 11.1], "RPBE": [9.4, 9.9, 10.3], "range": [1.9, 1.6, 1.3], "range_without_RPBE": [0.8, 0.7, 0.5]}}}, "in_rev-vdW-DF2": {"apart": {"TiCpCl2*": "Ti to 2 Si and 3 Ti; Cl to 1 Ti (×2)", "TiCpCl*": "Ti to 2 Si and 3 Ti; C to 1 Ti; Cl to 1 Ti", "Cl*": "Cl to 1 Ti"}, "along_the_path": {"before": {"eV_against_the_top_on_the_structures_mesh": -0.45, "parting_Ti1–Cl12_Å": 2.41, "bonded": "Ti to 2 Si and 3 Ti; C to 1 Ti; Cl to 1 Ti (×2)"}, "top": {"eV_against_the_top_on_the_structures_mesh": 0.0, "parting_Ti1–Cl12_Å": 3.73, "bonded": "Ti to 2 Si and 2 Ti; C to 1 Ti; Cl to 2 Ti; Cl to 1 Ti"}, "after": {"eV_against_the_top_on_the_structures_mesh": -0.34, "parting_Ti1–Cl12_Å": 4.63, "bonded": "Ti to 2 Si and 2 Ti; C to 1 Ti; Cl to 1 Ti (×2)"}}, "at_the_top": {"bonds_to_the_slab_Å": {"Ti1–Si(s)": [2.5, 2.67], "Ti1–Ti(s)": [3.0, 3.25], "C2–Ti(s)": [2.65], "Cl12–Ti(s)": [2.44, 2.9], "Cl13–Ti(s)": [2.45]}, "own_bonds_Å": {"Ti1–C2": 2.29, "Ti1–C4": 2.35, "C2–C4": 1.43, "Ti1–C6": 2.38, "C4–C6": 1.41, "Ti1–C8": 2.38, "C6–C8": 1.43, "Ti1–C10": 2.35, "C2–C10": 1.44, "C8–C10": 1.41, "Ti1–Cl13": 2.4}, "bader_charge_e": -0.5, "bader_charges_e": {"Ti1": 1.35, "C2": -0.27, "C4": -0.14, "C6": -0.12, "C8": -0.13, "C10": -0.13, "Cl12": -0.67, "Cl13": -0.68}, "work_function_eV": {"clean": 4.59, "with_it": 4.22}, "d_band_centre_of_the_bonded_atoms_when_clean_eV": 1.02, "moment_of_the_cell_μB": 0.52, "largest_move_of_a_slab_atom_Å": 0.25, "wavenumbers_cm-1": "32i 61 65 82 89 106 114 139 172 212 216 268 315 337 376 587 593 783 791 816 825 848 893 935 954 1000 1043 1055 1110 1227 1331 1358 1405 1421 2851 3130 3137 3149 3153", "structure_Å": "Ti1 0.00 0.00 1.57; C2 1.40 -1.67 2.30; H3 2.03 -2.39 1.74; C4 1.87 -0.46 2.92; H5 2.83 0.02 2.72; C6 0.87 0.00 3.79; H7 0.90 0.92 4.36; C8 -0.22 -0.92 3.75; H9 -1.16 -0.82 4.29; C10 0.12 -1.96 2.86; H11 -0.49 -2.84 2.64; Cl12 -3.51 -1.27 1.67; Cl13 -0.86 2.15 2.18; Si(s) -0.21 0.25 -0.91; Ti(s) -0.77 2.60 -0.22; Ti(s) 1.52 -1.73 -0.35; Si(s) -1.03 -1.84 -0.06; Ti(s) -2.81 0.18 -0.75; Ti(s) -3.45 -2.79 -0.24"}}, "run_times": ["a search for a fragment's poses with the learned potential PET-MAD (77 atoms): 984 s on 16 vCPUs (Intel Xeon).", "a search for a step's saddles with the learned potential PET-MAD (77 atoms): 529 s on 16 vCPUs (Intel Xeon).", "rev-vdW-DF2 search for a saddle and its ends in our DFT code, with the learned potential PET-MAD choosing the steps (77 atoms): 2,395 s on 16 vCPUs (Intel Xeon).", "rev-vdW-DF2 relaxation of a slab in our DFT code (64 atoms): 52 s on 16 vCPUs (Intel Xeon).", "rev-vdW-DF2 single point on a slab in our DFT code, with a search for lower electronic states, 3 runs (64 to 77 atoms): 60 to 227 s each on 16 vCPUs (AMD EPYC, Intel Xeon).", "r²SCAN+rVV10 single point on a slab in our DFT code, with a search for lower electronic states, 2 runs (64 to 77 atoms): 346 to 636 s each on 16 vCPUs (Intel Xeon).", "optB88-vdW single point on a slab in our DFT code, with a search for lower electronic states, 2 runs (64 to 77 atoms): 72 to 393 s each on 16 vCPUs (Intel Xeon).", "RPBE single point on a slab in our DFT code, with a search for lower electronic states, 2 runs (64 to 77 atoms): 32 to 134 s each on 16 vCPUs (AMD EPYC, Intel Xeon).", "searches for saddles and their ends with a learned potential, and not DFT (77 atoms): 16 s on one shared H100.", "rev-vdW-DF2 force constants of an adsorbate by finite differences in our DFT code, 3 runs (77 atoms): 389 to 986 s each on 16 vCPUs (AMD EPYC, Intel Xeon)."]}